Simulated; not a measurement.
{"formula": "Sr8Rh3RuO16", "space_group": "I-4", "property": "Mössbauer parameters", "of": {"nucleus": "99Ru"}, "method": {"name": "r²SCAN", "program": "dft", "known_error": "In our tests its isomer shifts missed 11 measured ones by 0.06 mm/s on average, of a range of 1.9."}, "notes": ["The parameters are for atoms at rest. Velocities are for the γ ray of 89.4 keV. The coupling is eQVzz, for the excited level's tabulated quadrupole moment Q of +231 mb (Stone, IAEA, INDC(NDS)-0833, 2021).", "The hyperfine field rests on the calculated magnetic order, leaves out its orbital and dipolar parts, which can be as large, and isn't given as a value. In our tests on two oxides, with parallel spins, it was 0.9 and 2.9 times the measured one.", "The isomer shift is against Ru metal, from the density at the nucleus by a straight line that is fitted to the measured shifts of 11 sites. Four of those are complex ions, which we calculated in salts of our own choice. We haven't compared this nucleus's calculated couplings with measured ones.", "The gradients are those of the magnetic state, whose order, uneven filling of the orbitals or slight distortion can give a site a gradient or an asymmetry that the structure's symmetry forbids.", "The gradient at Ru depends on how its open d shell is filled, which spin–orbit coupling, left out here, can change. In our tests on four salts of Fe with nearly degenerate d orbitals, the splittings were mostly 1.6 to 3 times too large.", "The remaining notes are on the crystal's structure and ground state.", "Without a U, r²SCAN can turn an insulating oxide or halide with moments into a metal.", "The ground state leaves out spin–orbit coupling, which is strong on Rh and Ru, and can change or remove the moments, and with them the order and any gap.", "r²SCAN can give a metal moments that are too large, or that the real one lacks, and can choose the wrong order."], "caution": "The crystal's structure or ground state is in some doubt; see the notes after the results.", "values": {"sites": {"Ru": {"isomer_shift_mm_per_s": -0.04, "quadrupole_coupling_mm_per_s": 0.06, "Vzz_1e21_V_per_m2": 0.82, "asymmetry": 0, "Vzz_axis": "along c (towards a neighbouring O)", "contact_hyperfine_field_T": null}}}, "structure": {"cell": {"a": 5.458, "c": 25.783}, "sites": [["Sr", "4e", 0, 0, 0.1755], ["Sr", "4e", 0, 0, 0.3245], ["Sr", "4f", 0, 0.5, 0.074], ["Sr", "4f", 0, 0.5, 0.5734], ["Rh", "2a", 0, 0, 0], ["Rh", "2b", 0, 0, 0.5], ["Rh", "2c", 0, 0.5, 0.25], ["Ru", "2d", 0, 0.5, 0.75], ["O", "4e", 0, 0, 0.08], ["O", "4e", 0, 0, 0.42], ["O", "4f", 0, 0.5, 0.1693], ["O", "4f", 0, 0.5, 0.6714], ["O", "8g", 0.2037, 0.2124, 0.75], ["O", "8g", 0.2019, 0.2981, 0]], "relaxed_in": "r²SCAN", "starting_structure": "a calculated one from the Materials Project"}, "ground_state": {"method": "r²SCAN", "program": "dft", "energy_above_hull_meV_per_atom": 0, "magnetic_order": "ferromagnetic", "kind_of_order_is_decided_in_this_method": false}, "notes_on_the_results": {"notes": ["At Ru the calculation gives a contact hyperfine field of −42.1 T, counted as positive along the crystal's net spin moment.", "By Löwdin's projections, Ru's d orbitals hold 6.07 electrons, and dxy + dx²−y² − (dxz + dyz)/2 − dz² is −0.08, with z along the axis of Vzz. These counts move charge from anions to cations, so they compare only between sites with like neighbours, and to about 0.03 electron. A positive imbalance makes Vzz more positive, but uneven p orbitals, which aren't counted, often outweigh it.", "The remaining notes are on the crystal's structure and ground state.", "The magnetic order is undecided, since the lowest states are too close to rank with confidence."]}, "run_times": {"this_property": ["r²SCAN single point with electric field gradients, 2 runs (28 atoms, spin-polarised): 66 s (128 k-points) and 2.5 min (256 k-points) on 16 vCPUs.", "r²SCAN single point (28 atoms, 392 k-points, spin-polarised): 3.3 min on 16 vCPUs (AMD EPYC).", "Together these used 1.8 vCPU-hours."]}}